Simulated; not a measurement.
{"formula": "U2Ti3Si4", "space_group": "P2_1/c", "property": "Bader charges", "method": {"name": "r²SCAN, with Bader's analysis of the density", "program": "our DFT code", "known_error": "In our tests on over 100 crystals, our DFT code's and VASP's mean charges of an element differed by 0.01 e in the median, and by about 0.3 e at most, in perchlorates, where our DFT code's match a calculation with all the electrons."}, "notes": ["Sites are numbered by element in the order of the structure's list, and are given only where an element's atoms differ by 0.05 e or more.", "A Bader charge is not an oxidation state: in a salt it's usually smaller, and in an alloy it also counts how the atoms share the space.", "Our own script averages the atoms' charges, and gives any maximum of the density on a bond between two like atoms of a non-metal or metalloid to those atoms.", "Electrons between the atoms, as in an electride, count as an atom's unless the density has a maximum there.", "The values leave out spin–orbit coupling.", "The remaining notes are on the crystal's structure and ground state.", "A partly filled 5f shell has several states in r²SCAN, and a calculation can end in one that is up to 0.1 eV per atom above the lowest, with another gap and another ranking of the magnetic orders. In our tests, r²SCAN's volumes for metals with moments on uranium ran from 4% too small to 7% too large.", "DFT can miss strong correlation in the 5f bands of uranium, so the real states at the Fermi level may be quite different.", "r²SCAN can give a metal moments that are too large, or that the real one lacks, and can choose the wrong order."], "caution": "The crystal's structure or ground state is in some doubt; see the notes after the results.", "values": {"mean_charges_e": {"U": 1.1, "Ti": 1.2, "Si": -1.46}, "charges_of_unlike_sites_e": {"Si1": -1.48, "Si2": -1.43}, "mean_basin_volumes_Å3": {"U": 21.2, "Ti": 11.2, "Si": 20.8}}, "structure": {"cell": {"a": 6.994, "b": 6.964, "c": 6.937, "beta": 109.69}, "sites": [["U", "4e", 0.323, 0.1567, 0.4406], ["Ti", "2a", 0, 0, 0], ["Ti", "4e", 0.2469, 0.6737, 0.249], ["Si", "4e", 0.0089, 0.1305, 0.634], ["Si", "4e", 0.4139, 0.5412, 0.6238]], "relaxed_in": "r²SCAN", "starting_structure": "a calculated one from the Materials Project"}, "ground_state": {"method": "r²SCAN", "program": "our DFT code", "energy_above_hull_meV_per_atom": 0, "magnetic_order": "ferrimagnetic", "kind_of_order_is_decided_in_this_method": false}, "notes_on_the_results": {"notes": ["The remaining notes are on the crystal's structure and ground state.", "The ground state's moments on uranium are the spins alone, without the orbital moments that spin–orbit coupling brings. The real moments on uranium, and their order, may be quite different, and in many such metals they vanish.", "The magnetic order is undecided, since the lowest states are too close to rank with confidence.", "Against the structure on which the magnetic orders were first compared, the lowest one's relaxation shifts atoms by up to 0.06 Å."]}, "run_times": {"this_property": ["Our DFT code, r²SCAN single point with Bader charges (18 atoms, 280 k-points, spin-polarised): 7.3 min on 16 vCPUs (AMD EPYC)."]}}